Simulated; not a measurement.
{"formula": "CoRuSe4", "space_group": "P2_1/c", "property": "magnetic ground state among collinear orders", "method": {"name": "r²SCAN", "program": "dft", "known_error": "On metals of V to Ni other than oxides and halides in our tests, it told rightly whether a magnet has a net moment or is an antiferromagnet in 82 of 96, made strong magnets' net moments 14% too large on average, and gave moments to 13 of 22 that have no magnetic order. Its competing phases and elements may have used any of our builds. Put on one zero, their energies agreed within 0.13 meV per atom in nine of ten, but about one magnetic run in fifty ended in another state."}, "notes": ["The moments are spins alone, and a site's is that within a sphere whose radius is about 0.4 of its atom's shortest bond.", "The polarisation is averaged over about 0.1 eV.", "Moments that are too large can reverse the polarisation's sign, as they do in iron.", "In our tests r²SCAN made most magnetic metals' net moments too large, a few by over half. A weak moment can be several times too large, and even a large one may not be real.", "Without a U, r²SCAN can turn an insulating sulfide or selenide with moments into a metal, as r²SCAN did GaV₄S₈ in our tests, though most such metals had no gap in HSE06 either."], "caution": "Some of these results are doubtful; see the notes after them.", "values": {"magnetic_order": "ferromagnetic", "kind_of_order_is_decided_in_this_method": true, "net_moment_μB_per_formula_unit": 1.0, "magnetisation_T": 0.11, "site_moments_μB": {"Co": 1.2, "Ru": -0.09}, "spin_polarisation_at_fermi_level_percent": 97, "list_of_orders": [{"order": "parallel spins", "energy_meV_per_magnetic_atom": 0}, {"order": "spins opposed in none of the Co–Co pairs at 4.21 Å, all at 5.91 Å and none at 5.95 Å", "energy_meV_per_magnetic_atom": 15.2}, {"order": "spins opposed in 1/4 of the Co–Co pairs at 4.21 Å, none at 5.91 Å and half at 5.95 Å", "energy_meV_per_magnetic_atom": 46}, {"order": "spins opposed in half of the Co–Co pairs at 4.21 Å, none at 5.91 Å and all at 5.95 Å", "energy_meV_per_magnetic_atom": 60}, {"order": "spins opposed in all of the Co–Co pairs at 4.21 Å, all at 5.91 Å and none at 5.95 Å", "energy_meV_per_magnetic_atom": 103}]}, "structure": {"cell": {"a": 5.91, "b": 5.949, "c": 5.965, "beta": 90.54}, "sites": [["Co", "2a", 0, 0, 0], ["Ru", "2d", 0.5, 0, 0.5], ["Se", "4e", 0.1171, 0.1204, 0.617], ["Se", "4e", 0.3786, 0.6184, 0.6184]], "relaxed_in": "r²SCAN", "starting_structure": "a calculated one, made by putting other elements into a structure from the Materials Project or the Crystallography Open Database and relaxing it with the learned potential PET-OMat"}, "ground_state": {"method": "r²SCAN", "program": "dft", "energy_above_hull_meV_per_atom": 22}, "notes_on_the_results": {"notes": ["By their coarse meshes of k-points, the list's energies can be several meV off.", "This is the lowest state found from 17 collinear starts. The list's distances and energies, per Co, are from rougher runs with fewer k-points, on the structure relaxed from parallel spins. With the two compared states relaxed and with the full k-points, the best other state lies 13.3 meV per Co higher. The list leaves out further states, from +65 up.", "It isn't a half-metal: the minority spin has a gap of 0.75 eV, but the Fermi level lies 0.07 eV above it."]}}